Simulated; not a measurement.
{"formula": "Sc3S", "space_group": "Cmcm", "property": "a calculation that gave no result", "of": {"calculation": "magnetocrystalline anisotropy", "settings": {"functional": "r2SCAN", "self-consistent": false}}, "method": {"name": "magnetocrystalline anisotropy, for the crystal as relaxed in r²SCAN", "program": "dft"}, "caution": "The crystal's structure or ground state is in some doubt; see the notes after the results.", "structure": {"cell": {"a": 3.534, "b": 10.901, "c": 8.306}, "sites": [["Sc", "4c", 0, 0.072, 0.25], ["Sc", "8f", 0, 0.3593, 0.0495], ["S", "4c", 0, 0.7578, 0.25]], "relaxed_in": "r²SCAN", "starting_structure": "a calculated one from the Alexandria database"}, "ground_state": {"method": "r²SCAN", "program": "dft", "energy_above_hull_meV_per_atom": 71, "magnetic_order": "antiferromagnetic", "kind_of_order_is_decided_in_this_method": false}, "notes_on_the_results": {"notes": ["The anisotropy is not settled, since the spins' response to spin–orbit coupling could not be solved.", "The remaining notes are on the crystal's structure and ground state.", "The magnetic order is undecided, since the lowest states are too close to rank with confidence. DFT often gives a metal weak moments that the real one lacks, so this one's may not be real."]}, "run_times": {"this_calculation": ["r²SCAN single point with force-theorem magnetic anisotropy, stopped by an error (8 atoms, 324 k-points, spin-polarised): 43 s on 16 vCPUs (AMD EPYC)."]}}